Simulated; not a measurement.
{"material": "amorphous Fe₆₇B₂₁Co₁₂", "nominal_atomic_percent": {"B": 21.0, "Co": 12.0, "Fe": 67.0}, "how_its_cells_were_made": "The learned potential PET-OMat-S 1.0 cooled 4 melts of about 100 atoms (starting temperature 2500 to 2700 K) at 70 to 75 K/ps, with its pressure corrected to DFT's, to 45% of their starting temperature, and then to 300 K in a few ps. VASP, in r²SCAN at one k-point, with collinear spin from a ferromagnetic start, then relaxed each glass's atoms and volume at 0 K. So fast a quench leaves more disorder than a real glass has, and the composition may really crystallise or unmix.", "cell": "Number 2 of 4. One cell's values scatter about the glass's.", "atoms_in_the_cell": {"B": 22, "Co": 12, "Fe": 69}, "structure": {"method": "A learned potential's quench, relaxed in r²SCAN by VASP.", "cubic_cell_side_angstrom": 10.21, "positions_angstrom": {"B": [[6.23, 2.51, 2.12], [1.1, 2.12, 0.52], [9.49, 7.65, 5.57], [1.57, 5.07, 0.29], [3.07, 4.68, 2.99], [9.8, 9.53, 8.06], [4.98, 2.32, 8.97], [7.26, 8.62, 0.76], [4.11, 0.51, 1.0], [4.52, 8.8, 7.63], [0.49, 6.4, 5.58], [1.94, 7.24, 8.64], [2.23, 1.36, 7.63], [7.42, 9.86, 4.82], [7.94, 9.76, 7.9], [2.57, 3.87, 5.93], [3.64, 7.62, 4.6], [9.17, 5.07, 2.42], [4.24, 3.27, 5.64], [3.49, 0.79, 3.98], [3.73, 7.66, 1.39], [8.14, 3.01, 4.44]], "Co": [[2.89, 6.75, 2.97], [1.16, 5.1, 2.5], [5.23, 7.49, 5.81], [3.35, 9.16, 3.06], [3.05, 7.31, 6.92], [2.75, 1.79, 5.66], [2.07, 6.92, 0.49], [5.06, 0.82, 2.66], [9.1, 5.7, 6.55], [4.78, 2.43, 0.78], [0.42, 2.43, 2.46], [0.78, 0.8, 9.01]], "Fe": [[8.39, 7.37, 9.68], [8.3, 3.57, 6.35], [2.53, 3.52, 1.21], [2.18, 5.66, 4.84], [7.5, 7.69, 4.74], [5.25, 8.98, 1.25], [6.85, 1.23, 8.6], [2.61, 1.31, 2.08], [6.08, 4.68, 2.11], [0.78, 2.8, 6.69], [9.51, 9.22, 3.96], [10.11, 4.01, 0.77], [7.09, 1.35, 3.68], [6.86, 0.67, 0.91], [7.67, 6.88, 2.13], [4.31, 2.98, 3.19], [6.23, 9.47, 6.67], [3.38, 3.19, 7.78], [6.46, 8.79, 9.08], [7.26, 1.39, 6.16], [6.17, 3.55, 4.75], [0.63, 0.21, 1.16], [4.65, 5.35, 4.23], [7.76, 5.21, 4.01], [8.19, 3.17, 2.4], [5.37, 9.35, 4.28], [3.95, 5.47, 1.23], [1.5, 8.16, 4.9], [3.94, 7.8, 9.43], [0.92, 0.14, 6.42], [10.02, 6.51, 1.15], [9.65, 1.63, 4.84], [5.92, 3.31, 7.31], [9.16, 3.78, 8.56], [1.35, 5.19, 7.06], [4.12, 5.18, 6.63], [2.67, 9.4, 0.48], [9.99, 4.25, 4.43], [2.95, 5.4, 8.93], [1.96, 3.21, 3.99], [9.19, 8.68, 1.58], [5.07, 4.48, 9.45], [8.67, 9.91, 9.8], [1.27, 8.32, 2.3], [8.97, 0.82, 2.39], [1.33, 3.4, 9.06], [6.64, 5.59, 6.07], [5.07, 1.4, 5.16], [5.33, 7.24, 2.96], [7.88, 7.57, 7.25], [9.82, 6.73, 3.67], [5.44, 6.72, 8.02], [8.05, 5.12, 0.47], [7.34, 5.28, 8.4], [4.78, 0.06, 9.39], [0.48, 7.81, 7.29], [0.52, 8.48, 9.71], [2.96, 1.6, 9.66], [0.18, 5.9, 9.06], [3.44, 9.53, 5.75], [9.16, 1.41, 7.65], [1.4, 0.38, 3.94], [6.94, 3.1, 10.1], [9.13, 1.97, 0.15], [8.9, 9.51, 6.17], [2.49, 9.43, 8.11], [7.19, 9.25, 2.81], [4.46, 0.97, 7.36], [5.97, 6.72, 0.35]]}}, "density": {"method": "The volume that VASP's r²SCAN gave after the learned potential's quench.", "known_error": "Against 31 measured amorphous metals it was 3% high on average, and its root-mean-square error in a change was 9%.", "g_per_cm3": 7.49}}